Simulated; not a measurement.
{"material": "AlN with Zn on 8.33% of the cation sites and Zr on 8.33% of the cation sites, as a (0001) film at -2% biaxial strain", "wanted": "its permittivity, stiffness and piezoelectric constants", "series": ["AlN with 4 X on cation sites and 4 Zr on cation sites, in a cell of 48 formula units, as a film at -2% strain: the element X changes", "AlN with 4 Zn on cation sites and 4 X on cation sites, in a cell of 48 formula units, as a film at -2% strain: the element X changes", "AlN with 4 Zn on cation sites and 4 Zr on cation sites, in a cell of 48 formula units, as a film: the strain changes", "AlN with n Zn on cation sites and n Zr on cation sites, in a cell of 48 formula units, as a film at -2% strain: the number n changes"], "method": "Plane-wave PAW DFT in our DFT code, at 0 K, in a neutral periodic cell of 48 formula units, Al40Zn4Zr4N48, with a smooth cutoff centred at 570 eV (510 in HSE06). Structures were searched with the learned potential PET-MAD, and relaxed on the forces of r²SCAN+rVV10. The cations are in one fixed quasi-random arrangement. The film is a bulk cell with no surfaces, whose plane is held at this strain from the same composition's stress-free wurtzite phase (positive is tensile). Its height is free. Values in r²SCAN, PBEsol and LDA are each relaxed again in that functional, on its own lattice. Gaps are between the last filled and the first empty level on four k-points that include Γ, after a search for lower electronic states, and HSE06's are on the r²SCAN+rVV10 structures. Optical permittivities and Born charges are by perturbation theory, on k-points that our DFT code refines. The ions' harmonic response, the stiffness and the Berry phases are by finite differences on the k-point (¼, ¼, ¼).", "definitions": "Permittivities are relative and at fixed strain, stiffnesses are at fixed field, and piezoelectric constants are the proper ones. All are those of one domain, with no part from moving walls, hopping defects or a change of phase. Axis 3 is c, from a cation to the anion that it bonds along c, and the tensors are averaged about it. d33f = e33/C33 and e31f = e31 − e33·C13/C33 are a clamped film's, kt² = e33²/(e33² + ε₀·ε33·C33), and the sound speed is the longitudinal one at open circuit. Stiffnesses are the slopes of the stress in the strained state, and C13 is that of σ3. The effective polar frequency is that at which one vibration with all the Born charges' strength would give the ions' part of the permittivity. The shifts are means along axis 3, for a field or a strain along it, and linearity is tested only there. Coordinations are Hoppe's effective ones.", "known_errors": ["Mean errors of r²SCAN+rVV10 against measurements at room temperature, with marks that were set beforehand: undoped wurtzites' stiffness, 5% on 15 values (mark 10%); undoped wurtzites' piezoelectric constants, 17% on 6 values (mark 20%); undoped wurtzites' static permittivity, 8% on 5 values (mark 15%); AlScN's stiffness, 5% on 14 values (mark 10%) and 8% on 6 changes with doping (mark 50%); AlScN's piezoelectric constants e, 10% on 11 values (mark 20%) and 22% on 2 changes with doping (mark 50%); AlScN's piezoelectric constants d, 13% on 7 values (mark 30%); d33 in wurtzite alloys other than AlScN, 57% on 4 values (mark 30%), which misses; their gain in d33, 37% on 6 changes with doping (mark 50%); AlN alloys' coupling, 36% on 7 values (mark 30%) and 65% on 2 changes with doping (mark 50%), which misses; AlN alloys' sound speed, 6% on 5 values (mark 7%) and 20% on 3 changes with doping (mark 50%); AlN alloys' static permittivity, 19% on 8 values (mark 20%); wurtzites' optical permittivity, 12% on 11 values (mark 10%) and 37% on 5 changes with doping (mark 50%), which misses.", "For AlN and its alloys alone, the sizes were off by these amounts: static permittivity −35 to +15% (9 values); constants e −13 to +24% (14 values); constants d −22 to +28% (9 values); coupling −4 to +94% (7 values); stiffness −16 to +14% (19 values); optical permittivity −6 to −3% (3 values).", "Most alloys' measured values are films' or resonators', and laboratories differ by up to about half, so that error may not all be the method's. Strained films, GaN's piezoelectric constants and hosts other than AlN, GaN and ZnO weren't checked against measurements.", "Against denser k-meshes, in three alloys, the semilocal permittivities, stiffnesses and e33 moved by 0.2% at most, and the shears' e by under 2%.", "In 8 polar cells VASP, along our DFT code's patterns of shifts, differed on average by 12.6% in the ions' part of ε33, 1.2% in e33 and 0.3% in C33.", "In 12 nitride alloys, the standard deviation between two or three quasi-random arrangements was 0 to 8% in e33, 1 to 12% in d33f and 0 to 5% in ε33."], "phases": {"wurtzite": {"static_permittivity_33": {"r²SCAN+rVV10": 11.12, "r²SCAN": 11.2, "PBEsol": 11.93, "LDA": 11.61}, "static_permittivity_11": {"r²SCAN+rVV10": 8.61, "r²SCAN": 8.62, "PBEsol": 9.17, "LDA": 8.99}, "optical_permittivity_33": {"r²SCAN+rVV10": 4.99, "r²SCAN": 4.97, "PBEsol": 5.47, "LDA": 5.38}, "optical_permittivity_11": {"r²SCAN+rVV10": 4.68, "r²SCAN": 4.66, "PBEsol": 5.1, "LDA": 5.02}, "e33_C_per_m2": {"r²SCAN+rVV10": 1.39, "r²SCAN": 1.34, "PBEsol": 1.48, "LDA": 1.55}, "e31_C_per_m2": {"r²SCAN+rVV10": -0.78, "r²SCAN": -0.77, "PBEsol": -0.81, "LDA": -0.84}, "e15_C_per_m2": {"r²SCAN+rVV10": -0.49, "r²SCAN": -0.47, "PBEsol": -0.51, "LDA": -0.54}, "d33f_pm_per_V": {"r²SCAN+rVV10": 3.71, "r²SCAN": 3.58, "PBEsol": 4.25, "LDA": 4.26}, "e31f_C_per_m2": {"r²SCAN+rVV10": -1.24, "r²SCAN": -1.19, "PBEsol": -1.32, "LDA": -1.39}, "thickness_coupling_kt2_percent": {"r²SCAN+rVV10": 5.0, "r²SCAN": 4.6, "PBEsol": 5.6, "LDA": 6.0}, "C33_GPa": {"r²SCAN+rVV10": 375, "r²SCAN": 373, "PBEsol": 347, "LDA": 364}, "C11_GPa": {"r²SCAN+rVV10": 388, "r²SCAN": 387, "PBEsol": 361, "LDA": 377}, "C12_GPa": {"r²SCAN+rVV10": 169, "r²SCAN": 166, "PBEsol": 163, "LDA": 172}, "C13_GPa": {"r²SCAN+rVV10": 122, "r²SCAN": 119, "PBEsol": 120, "LDA": 128}, "C44_GPa": {"r²SCAN+rVV10": 94, "r²SCAN": 95, "PBEsol": 85, "LDA": 88}, "sound_speed_along_c_km_per_s": {"r²SCAN+rVV10": 10.07, "r²SCAN": 10.05, "PBEsol": 9.76, "LDA": 9.89}, "gap_eV": {"r²SCAN+rVV10": 2.76, "r²SCAN": 2.78, "PBEsol": 2.39, "LDA": 2.38, "HSE06": 3.57}, "lattice_constants_A": {"r²SCAN+rVV10": [3.101, 5.082], "r²SCAN": [3.105, 5.089], "PBEsol": [3.108, 5.09], "LDA": [3.084, 5.049]}, "what_explains_them_in_r²SCAN+rVV10": {"c_over_a": 1.639, "mean_u": 0.3785, "least_and_most_buckling_of_a_column_A": [0.4, 0.69], "volume_per_cation_site_A3": 21.17, "density_g_per_cm3": 3.887, "by_element": {"Al": {"coordination": 4.0, "bond_A": 1.877, "bader_charge_e": 2.5, "born_charge_11_33_e": [2.58, 2.72], "shift_against_N_pm_per_MV_per_cm": 0.22, "shift_against_N_pm_per_percent_of_strain": 0.79}, "Zn": {"coordination": 4.0, "bond_A": 2.014, "bader_charge_e": 1.09, "born_charge_11_33_e": [1.74, 1.97], "shift_against_N_pm_per_MV_per_cm": 0.29, "shift_against_N_pm_per_percent_of_strain": 0.94}, "Zr": {"coordination": 4.0, "bond_A": 2.039, "bader_charge_e": 2.28, "born_charge_11_33_e": [3.87, 4.35], "shift_against_N_pm_per_MV_per_cm": 0.45, "shift_against_N_pm_per_percent_of_strain": 2.15}, "N": {"coordination": 3.9, "bond_A": 1.895, "bader_charge_e": -2.36, "born_charge_11_33_e": [-2.62, -2.79]}}, "mean_stress_in_the_plane_GPa": -9.0, "effective_polar_frequency_11_33_per_cm": [652, 556], "ions'_part_of_the_permittivity_33": {"linear": 6.13, "between fields of ±1 MV/cm": 6.12}, "with_the_ions_clamped": {"e33_C_per_m2": -0.64, "C33_GPa": 476}, "ions'_part_of_e33_C_per_m2": {"linear": 2.03, "between strains of ±0.5%": 2.03}}}}, "changes": {"from": "AlN with Zn on 8.33% of the cation sites and Zr on 8.33% of the cation sites, as a (0001) film at 0% biaxial strain", "the wurtzite phase's static permittivity along c": {"r²SCAN+rVV10": -0.57, "r²SCAN": -0.56, "PBEsol": -0.66, "LDA": -0.62, "methods_agree_on_the_sign": "yes"}, "the wurtzite phase's e33, in C/m²": {"r²SCAN+rVV10": -0.37, "r²SCAN": -0.36, "PBEsol": -0.39, "LDA": -0.4, "methods_agree_on_the_sign": "yes"}, "the wurtzite phase's d33 with its plane clamped, in pm/V": {"r²SCAN+rVV10": -1.75, "r²SCAN": -1.69, "PBEsol": -2.05, "LDA": -2.02, "methods_agree_on_the_sign": "yes"}, "the wurtzite phase's thickness coupling kt², in %": {"r²SCAN+rVV10": -3.5, "r²SCAN": -3.3, "PBEsol": -3.9, "LDA": -4.1, "methods_agree_on_the_sign": "yes"}, "the wurtzite phase's C33, in GPa": {"r²SCAN+rVV10": 52, "r²SCAN": 51, "PBEsol": 51, "LDA": 54, "methods_agree_on_the_sign": "yes"}}, "r²SCAN+rVV10_structure_of_the_wurtzite_phase": {"cell_A": [[9.304, 0.0, 0.0], [0.0, 10.743, 0.0], [0.0, 0.0, 10.164]], "fractional_positions": {"Al": "0.9987 0.0001 0.9970; 0.1657 0.2466 0.9981; 0.0019 0.1612 0.2502; 0.1659 0.4078 0.2491; 0.9998 0.9989 0.5007; 0.1642 0.2438 0.5012; 0.0002 0.1651 0.7492; 0.1633 0.4123 0.7547; 0.0043 0.5025 0.9943; 0.1601 0.7556 0.9936; 0.0016 0.6731 0.2536; 0.1638 0.9261 0.2504; 0.9979 0.5009 0.5090; 0.1626 0.7587 0.5039; 0.0007 0.6680 0.7496; 0.1657 0.9194 0.7496; 0.3332 0.0008 0.9956; 0.5015 0.2466 0.9982; 0.3320 0.1670 0.2487; 0.5009 0.4027 0.2469; 0.5035 0.2419 0.5000; 0.3342 0.1652 0.7493; 0.3324 0.4923 0.9975; 0.4998 0.7559 0.9881; 0.4989 0.9302 0.2531; 0.5006 0.7592 0.5108; 0.4992 0.9206 0.7500; 0.8321 0.2447 0.9918; 0.6662 0.1590 0.2513; 0.6686 0.9982 0.4999; 0.8337 0.2449 0.5066; 0.6649 0.1649 0.7489; 0.8339 0.4154 0.7539; 0.6632 0.4991 0.9894; 0.8367 0.7536 0.9915; 0.8373 0.9231 0.2515; 0.6717 0.4974 0.5138; 0.8368 0.7524 0.5088; 0.6676 0.6687 0.7505; 0.8342 0.9184 0.7498", "Zn": "0.3323 0.0026 0.5028; 0.5021 0.4095 0.7556; 0.3308 0.6717 0.7593; 0.6671 0.9999 0.0001", "Zr": "0.3268 0.6697 0.2290; 0.3358 0.4960 0.5039; 0.8376 0.4122 0.2472; 0.6676 0.6761 0.2521", "N": "0.9994 0.0023 0.1853; 0.1620 0.2469 0.1862; 0.9974 0.1651 0.4374; 0.1507 0.4110 0.4348; 0.9991 0.0020 0.6865; 0.1653 0.2489 0.6882; 0.0004 0.1661 0.9362; 0.1648 0.4132 0.9410; 0.0152 0.5097 0.1842; 0.1495 0.7639 0.1823; 0.9990 0.6645 0.4399; 0.1559 0.9153 0.4320; 0.0003 0.4994 0.6939; 0.1562 0.7565 0.6869; 0.0003 0.6658 0.9362; 0.1651 0.9192 0.9380; 0.3309 0.0027 0.1869; 0.5034 0.2414 0.1875; 0.3324 0.1810 0.4313; 0.5203 0.4098 0.4332; 0.3311 0.0002 0.6990; 0.4997 0.2382 0.6820; 0.3325 0.1683 0.9392; 0.4986 0.4142 0.9529; 0.3337 0.4812 0.1933; 0.5013 0.7699 0.1769; 0.3339 0.6794 0.4379; 0.5098 0.9136 0.4349; 0.3228 0.4963 0.6974; 0.5077 0.7548 0.6922; 0.3295 0.6639 0.9725; 0.4907 0.9155 0.9331; 0.6698 0.9976 0.1997; 0.8340 0.2362 0.1823; 0.6716 0.1649 0.4381; 0.8351 0.4149 0.4502; 0.6692 0.9995 0.6867; 0.8343 0.2502 0.6915; 0.6660 0.1754 0.9319; 0.8360 0.4170 0.9464; 0.6558 0.4978 0.1807; 0.8457 0.7575 0.1825; 0.6674 0.6649 0.4542; 0.8352 0.9136 0.4392; 0.6765 0.5040 0.6948; 0.8348 0.7506 0.6921; 0.6675 0.6677 0.9421; 0.8434 0.9135 0.9328"}}, "run_times": ["one phase's search with PET-MAD, and its r²SCAN+rVV10 relaxations in our DFT code, 2 runs (96 atoms): 121 to 228 s each on 8 vCPUs (AMD EPYC).", "one phase's r²SCAN+rVV10 relaxations in our DFT code as a clamped film, with starts and steps from PET-MAD (96 atoms): 123 s on 8 vCPUs (Intel Xeon).", "r²SCAN+rVV10 relaxations and responses to fields and strains, for 1 phase, in our DFT code (96 atoms): 1,177 s on 16 vCPUs (Intel Xeon).", "the phases relaxed again in r²SCAN, in our DFT code, with steps from PET-MAD (96 atoms): 154 s on 8 vCPUs (Intel Xeon).", "r²SCAN relaxations and responses to fields and strains, for 1 phase, in our DFT code (96 atoms): 2,347 s on 16 vCPUs (Intel Xeon).", "the phases relaxed again in PBEsol, in our DFT code, with steps from PET-MAD (96 atoms): 47 s on 8 vCPUs (AMD EPYC).", "PBEsol relaxations and responses to fields and strains, for 1 phase, in our DFT code (96 atoms): 432 s on 16 vCPUs (AMD EPYC 9755).", "the phases relaxed again in LDA, in our DFT code, with steps from PET-MAD (96 atoms): 82 s on 8 vCPUs (Intel Xeon).", "LDA relaxations and responses to fields and strains, for 1 phase, in our DFT code (96 atoms): 498 s on 16 vCPUs (Intel Xeon).", "HSE06 single points in our DFT code, with a search for lower electronic states (96 atoms): 11 s on one H100."]}